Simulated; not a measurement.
{"fragment": "SiH3", "formula": "SiH3", "covered_by": "(Cp)*, 2 in the cell, or 1.3 a nm²", "abbreviations": {"Cp": "cyclopentadienyl, C5H5"}, "face": "NiSi(111)", "about": "Part of a network of reactions for the thermal atomic layer deposition of NiSi on itself. The slab was cut from the crystal at rev-vdW-DF2's lattice (a = 5.156, b = 3.364, c = 5.600 Å), and is 8.2 Å thick, with its lowest 57% of atoms held and Ni and Si outermost. In rev-vdW-DF2 it had the lowest surface energy, by only 1 to 3%, of 39 endings of 9 low-index faces that aren't polar, each in its smallest cell, at chemical potentials midway between those of the film's equilibria with its two neighbouring solids. In rev-vdW-DF2's tests of this slab with Cl, CO and an adatom, a finer k-mesh than the energies' moved an energy of adsorption by up to 0.01 eV (0.8%), a wider cell (where the site was the same) by 0.009 eV (0.7%), and more held layers by 0.03 eV (2.3%), where the percentages are of those energies' mean size.", "method": "Plane-wave PAW DFT in our DFT code. rev-vdW-DF2 made the structures and vibrations, from starts that learned potentials proposed, and r²SCAN+rVV10, optB88-vdW and RPBE are single points on those structures. optB88-vdW is close kin to rev-vdW-DF2, so their agreement shows little. RPBE has no dispersion, so it binds large fragments too weakly, to the slab and to each other. A star marks what is adsorbed. Energies are electronic, with no zero-point energy unless they say so. PET-MAD ran with D3 dispersion. The slab is Ni56Si64, with its lowest 68 atoms held, in a cell of 1.54 nm² by 25 Å, with a dipole correction. Its k-mesh is 2×2 shifted for structures and 3×3 shifted for energies, which are extrapolated from a Gaussian smearing of 0.2 eV. Each energy had a search for lower electronic states. rev-vdW-DF2's also tested for a magnet, and the other methods have spin only where it found one. In a bond or a structure the slab's atoms are marked (s) and the layer's (l), and z is from the slab's highest atom under the layer alone. Atoms count as bonded within 1.22 times the sum of their covalent radii plus 0.1 Å, and hollows of different stacking aren't told apart. Wavenumbers are with the slab held still, so by the reduced mass the stretch of a bond to one of its atoms is too low, by up to about half where that atom is much the lighter. The layer is held still too, so the stretch of a heavy atom's bond to one of its light atoms can be several times too low. The layer's copies are spectators, and whatever the equation names is added to them. Every structure has that same count, which stay whole on the slab but are arranged anew, and its energy is taken against the layer alone, as its own search arranged it, which needn't be the lowest way. What is added can squeeze the spectators into the rest of a small cell, which can cost more than on a wide face at this coverage. Only a metal atom that is added, bare or in a complex, may bond to spectators, and not if one of its ligands is their like. Any other bond to one counts as another species, and so as another step. Whether such a layer would form, or last at a process's temperature, isn't tested here.", "the_layer_alone_in_rev-vdW-DF2": {"copies_by_their_bonds": {"C to 1 Si (×3)": 2}}, "known_errors": ["Against 9 binding energies of H, O and small molecules on Ru, Rh and Ir, derived from measurements, the mean absolute error was 0.33 eV (29% of the mean size) in rev-vdW-DF2, 0.49 (43%) in r²SCAN+rVV10, 0.33 (29%) in optB88-vdW and 0.29 (25%) in RPBE. In rev-vdW-DF2, all of them were too strong. RPBE's error is mostly that of NH₃ and two alkanes, which it binds too weakly or not at all. In rev-vdW-DF2, 7 differences between them of over 0.2 eV (0.61 on average) were 25% off, and 100% had the right sign. So rev-vdW-DF2 missed our pass mark (0.2 eV and 25%, with differences under 50% off and 85% right in sign). Trends between faces are barely tested. No measured case had a halogen, a precursor or a large ligand, or was on Mo or a compound.", "That check is of clean faces. Among spectators only two values were checked, water's binding among O on Ru and CO's barrier to burning among O on Rh (with 0.44 of a layer, against the measured 0.5), and the mean absolute error was 0.18 eV (20% of the mean size) in rev-vdW-DF2, 0.33 (37%) in r²SCAN+rVV10, 0.18 (21%) in optB88-vdW and 0.27 (30%) in RPBE. These are too few for a pass.", "A lower arrangement may exist. A fragment that is no step's reactant has seldom had such a start.", "Of 161 random states and tops on covered faces, a search twice as long from another seed found one lower by over 0.1 eV for 29 (18%), by 1.12 eV at most, and only a higher one for 25. It found one for 1 of the 2 that had none.", "In 14 random cases with no spin in the narrower cells, VASP's r²SCAN+rVV10 gave the saddles' heights over their two ends within 0.008 eV of this program's on average (1.0% of their mean size), and 0.04 eV at worst."], "search": "The learned potential PET-MAD relaxed 64 starts, and then 32 changes to the lowest. Some were set aside, as it bonded to a spectator (4 starts); a spectator broke up (2 starts). Another learned potential relaxed the lowest again. DFT relaxed 4 of the proposed structures.", "reaction": "SiH4(g) → SiH3* + 0.5 H2(g)", "its_energy_eV": {"covered": {"rev-vdW-DF2": -0.91, "r²SCAN+rVV10": -0.98, "optB88-vdW": -0.94, "RPBE": -0.56, "range": "0.42 eV, 50% of their mean size (0.07 eV without RPBE)", "signs": "agree"}, "clean": {"rev-vdW-DF2": -0.88, "r²SCAN+rVV10": -0.97, "optB88-vdW": -0.89, "RPBE": -0.53}}, "rise_from_the_clean_face_eV": {"rev-vdW-DF2": -0.04, "r²SCAN+rVV10": -0.01, "optB88-vdW": -0.05, "RPBE": -0.03, "range": "0.04 eV, of values near zero (0.04 eV without RPBE)", "signs": "too near zero to tell"}, "in_rev-vdW-DF2": {"bonded": "Si to 1 Si", "bonded_on_the_clean_face": "Si to 1 Si", "bonds_to_the_slab_Å": {"Si1–Si(s)": [2.36]}, "own_bonds_Å": {"Si1–H2": 1.5, "Si1–H3": 1.5, "Si1–H4": 1.5}, "bader_charge_e": -0.06, "bader_charges_e": {"Si1": 1.9, "H2": -0.65, "H3": -0.66, "H4": -0.65}, "work_function_eV": {"the_layer_alone": 4.02, "with_it": 4.12}, "wavenumbers_cm-1": "64 83 136 280 469 475 831 903 908 2094 2114 2134", "to_the_nearest_spectators_Å": ["H3–H(l) 2.27", "H3–H(l) 2.61"], "structure_Å": "Si1 0.00 0.00 2.33; H2 -1.39 -0.35 2.75; H3 0.23 1.44 2.68; H4 0.95 -0.81 3.16; Si(s) 0.42 -0.44 0.05; H(l) 2.20 2.40 2.05; H(l) -0.88 3.79 2.44"}, "notes": ["Some of the clean face's values are from a cell of another width."], "run_times": ["a search for a fragment's layers with the learned potential PET-MAD (200 atoms): 3,803 s on 16 vCPUs (AMD EPYC).", "anneals by molecular dynamics, and relaxations with a learned potential, and not DFT (140 atoms): 135 s on one shared H100.", "relaxations with a learned potential, and not DFT, 2 runs (140 to 144 atoms): 2 s each on one shared H100.", "rev-vdW-DF2 relaxation of a slab in our DFT code, 8 runs (140 to 144 atoms): 130 to 589 s each on 16 vCPUs (AMD EPYC, Intel Xeon).", "rev-vdW-DF2 single point on a slab in our DFT code, with a search for lower electronic states, 4 runs (140 to 144 atoms): 44 to 1,358 s each on 16 vCPUs (AMD EPYC, Intel Xeon).", "a search for a fragment's poses with the learned potential PET-MAD (124 atoms): 266 s on 16 vCPUs (Intel Xeon).", "a search for a fragment's poses among spectators with the learned potential PET-MAD (144 atoms): 373 s on 16 vCPUs (AMD EPYC).", "r²SCAN+rVV10 single point on a slab in our DFT code, with a search for lower electronic states, 2 runs (140 to 144 atoms): 530 to 931 s each on 16 vCPUs (Intel Xeon).", "optB88-vdW single point on a slab in our DFT code, with a search for lower electronic states, 2 runs (140 to 144 atoms): 66 to 164 s each on 16 vCPUs (AMD EPYC, Intel Xeon).", "RPBE single point on a slab in our DFT code, with a search for lower electronic states, 2 runs (140 to 144 atoms): 128 to 233 s each on 16 vCPUs (AMD EPYC, Intel Xeon).", "rev-vdW-DF2 force constants of an adsorbate by finite differences in our DFT code (144 atoms): 898 s on 16 vCPUs (Intel Xeon)."]}